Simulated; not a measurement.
{"material": "amorphous Sn₅₉Al₂₂W₁₉ oxide", "nominal_atomic_percent": {"Al": 7.14, "O": 67.53, "Sn": 19.16, "W": 6.17}, "how_its_cells_were_made": "The learned potential PET-MAD-S 1.6 cooled 6 melts of about 99 atoms (starting temperature 3100 to 3800 K) at 69 to 83 K/ps, with its pressure corrected to DFT's, to 45% of their starting temperature, and then to 300 K in a few ps. VASP, in r²SCAN+rVV10 without spin, then relaxed each glass's atoms and volume at 0 K. Springs kept the hot anions from pairing. So fast a quench leaves more disorder than a real glass has, and the composition may really crystallise or unmix.", "cell": "Number 2 of 6. One cell's values scatter about the glass's.", "atoms_in_the_cell": {"Al": 6, "O": 65, "Sn": 19, "W": 6}, "structure": {"method": "A learned potential's quench, last relaxed in r²SCAN+rVV10 by our DFT code.", "cubic_cell_side_angstrom": 10.891, "positions_angstrom": {"Al": [[0.46, 10.87, 4.77], [4.04, 2.29, 0.49], [10.21, 9.47, 10.83], [3.41, 2.98, 8.39], [2.97, 6.17, 8.94], [3.52, 3.65, 3.36]], "O": [[1.35, 8.46, 2.64], [6.96, 10.66, 2.82], [3.63, 4.73, 8.24], [3.78, 4.91, 4.57], [4.47, 2.25, 3.82], [0.62, 10.55, 0.49], [8.57, 5.72, 6.0], [5.43, 1.58, 1.44], [3.34, 3.59, 1.61], [0.35, 1.41, 5.76], [2.75, 2.86, 10.07], [1.42, 9.67, 5.63], [0.32, 5.91, 4.23], [7.96, 3.1, 1.4], [3.33, 0.73, 5.96], [6.41, 3.31, 6.48], [4.6, 1.67, 8.5], [7.9, 4.01, 9.49], [6.33, 5.49, 7.82], [9.05, 3.34, 5.14], [0.8, 2.41, 0.73], [6.78, 7.61, 10.12], [1.24, 6.42, 8.42], [1.34, 0.42, 3.24], [5.95, 5.95, 4.73], [8.27, 5.06, 3.22], [10.15, 9.77, 4.2], [5.29, 3.26, 10.51], [7.06, 8.15, 7.14], [0.93, 3.95, 6.24], [0.07, 4.74, 10.29], [2.69, 5.86, 10.68], [9.2, 6.29, 0.7], [1.9, 3.01, 3.82], [1.89, 10.37, 8.77], [2.49, 7.41, 4.83], [7.43, 1.42, 10.13], [8.99, 9.21, 1.14], [9.25, 6.74, 8.84], [4.62, 9.45, 7.21], [6.97, 2.29, 3.66], [9.38, 9.9, 9.35], [1.85, 2.23, 7.83], [4.31, 6.7, 6.5], [9.94, 4.51, 7.78], [10.55, 1.52, 9.17], [7.64, 8.71, 4.68], [8.75, 2.19, 7.46], [10.26, 3.77, 2.56], [4.1, 10.6, 2.87], [6.59, 5.24, 0.68], [5.01, 8.52, 4.59], [7.02, 7.53, 2.26], [5.82, 0.39, 5.1], [9.56, 1.49, 3.18], [10.77, 7.5, 6.31], [9.43, 7.46, 3.4], [2.99, 0.81, 0.53], [0.24, 7.88, 10.64], [6.97, 0.15, 7.38], [3.92, 3.07, 6.46], [3.15, 8.82, 0.66], [1.14, 5.67, 1.76], [4.02, 7.5, 9.14], [3.94, 6.71, 2.64]], "Sn": [[5.69, 7.41, 8.25], [2.32, 10.21, 1.77], [7.94, 4.27, 7.42], [5.42, 1.49, 6.74], [2.19, 2.38, 5.72], [2.45, 7.18, 1.37], [0.53, 8.03, 4.52], [8.51, 0.57, 8.66], [6.27, 9.52, 5.98], [7.74, 6.68, 4.44], [4.93, 4.82, 6.42], [8.54, 9.4, 3.0], [10.14, 5.75, 2.5], [2.77, 10.09, 7.08], [10.63, 5.57, 6.14], [10.74, 2.63, 7.49], [0.49, 2.13, 2.64], [1.74, 4.18, 0.42], [1.44, 0.99, 10.02]], "W": [[4.15, 6.96, 4.46], [8.53, 3.08, 3.49], [10.74, 6.43, 9.61], [5.47, 0.83, 3.1], [7.4, 6.77, 0.68], [7.07, 3.07, 10.76]]}}, "density": {"method": "The volume that VASP's r²SCAN+rVV10 gave after the learned potential's quench.", "known_error": "It was 4% from the measured density (root mean square) in 45 oxide glasses and dense films.", "g_per_cm3": 5.86}, "thermal_conductivity": {"method": "Calculated by the harmonic theory of Allen and Feldman, in r²SCAN+rVV10 without spin, by our plane-wave PAW DFT code. That relaxed the cell's atoms again at its volume, to 0.003 eV/Å, and found its force constants by perturbation theory, at 500 eV and Γ. They were interpolated to 4×4×4 wavevectors, with the long-ranged forces of the Born charges. A mode's diffusivity sums its couplings to the others by the heat flux, and we gave that sum's delta function a Gaussian's standard deviation of 1.2 meV, which is four spacings of the lower half of the modes. The modes have Bose–Einstein statistics, and the structure is frozen at every temperature. Anharmonicity, the long free paths of sound waves, any electrons' heat and a film's interfaces are left out.", "known_error": "It usually reads low, and it failed its check on films. For about 55 bulk oxide glasses at room temperature, it gave a median 0.8 of the measured value, and 0.65 to 1.1 for eight in ten. About a quarter of those were measured as diffusivities, which we multiplied by our own heat capacities. For 19 oxide and nitride films the median was 0.8 too, but that range was 0.5 to 1.6, and it predicted the changes between one laboratory's films no better than assuming none. In–Zn and In–Ga–Zn oxides read 0.45 to 0.75, and no oxide of Hf or Zr could be checked. Other temperatures are nearly unchecked, and the cold values can be much lower still, as Si₃N₄'s was at 100 K.", "at_300_k_w_per_m_k": 0.654, "along_x_y_and_z_at_300_k_w_per_m_k": [0.674, 0.636, 0.652], "by_temperature_w_per_m_k": {"100 K": 0.347, "150 K": 0.466, "200 K": 0.549, "250 K": 0.61, "300 K": 0.654, "400 K": 0.712, "500 K": 0.745, "600 K": 0.766}}, "dielectric_response": {"method": "Perturbation theory in r²SCAN+rVV10 by our DFT code, on a shifted 2×2×2 mesh, with the ions' part from the harmonic modes at Γ. One soft mode can dominate that part in a cell.", "known_error": "These weren't themselves checked against measurements. In 356 oxide cells both constants were a median 2% above those of a method in VASP, whose static constant erred by about 25% against measured oxides. That one was 1.6 to 1.8 times too high for five of nine films with much La or Zr, and only 0.4 to 0.6 of the four highest measured constants, those of Nb₂O₅, SrTa₂O₆, LaLuO₃ and a bismuth borate.", "electronic_dielectric_constant": 3.78, "static_dielectric_constant": 13.3, "mean_born_charges_e": {"Al": 2.99, "O": -1.98, "Sn": 4.13, "W": 5.37}}, "run_times": ["r²SCAN+rVV10 relaxation, perturbation theory with a field and Allen–Feldman sums in our DFT code (96 atoms): 497 s on 16 vCPUs (AMD EPYC)."]}